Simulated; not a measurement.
{"formula": "Hf2N2S", "space_group": "Immm", "property": "Seebeck coefficient against doping and temperature", "of": {"carriers": "holes"}, "method": {"name": "Boltzmann equation at a constant relaxation time, on HSE06's bands with spin–orbit coupling, as our own script fitted them to its levels and r²SCAN's", "program": "The DFT code and BoltzTraP2 26.3.1", "known_error": "In our only tests with gaps over 1 eV in r²SCAN, on three oxides and TiCoSb, whose gaps reach 2.2 eV, it fell short of all 14 measured coefficients, typically by a third."}, "notes": ["BoltzTraP2 interpolated the bands from 367 k-points that symmetry leaves distinct, and misses further points near the edges by about 1 meV.", "Each mass is that of one parabolic band with as many holes and the same conductivity or Seebeck coefficient.", "While one sign of carrier conducts, the coefficient depends on how the relaxation time changes with energy, and not on its length. The second set of values has scattering in proportion to the density of states, which in doped crystals missed measurements by more, nearly always falling short, and sometimes had the wrong sign.", "The highest power factor is sought among the dopings of 10¹⁷ to 10²¹ per cm³ that give the coefficient the carriers' own sign, and leave the Fermi level within 0.5 eV of the gap.", "Doping only moves the Fermi level in the static crystal's bands, which is crude at 10²¹ per cm³. Phonon drag and polarons are left out, and whether the crystal can be so doped or so heated isn't calculated.", "The remaining notes are on the crystal's structure and ground state.", "A real form can lie above another if it is made at high pressure or temperature. DFT can also misrank two forms, as r²SCAN puts rutile above anatase, and hcp Co above bcc.", "The gap in r²SCAN is typically 20 to 30% too narrow, by our tests."], "caution": "Some of these results are doubtful; see the notes after them.", "structure": {"cell": {"a": 3.504, "b": 4.13, "c": 11.454}, "sites": [["Hf", "4i", 0, 0, 0.174], ["N", "4j", 0.5, 0, 0.2786], ["S", "2b", 0, 0.5, 0.5]], "relaxed_in": "r²SCAN", "starting_structure": "a calculated one from the Materials Project"}, "values": {"net_doping_per_cm3": [1e+18, 1e+19, 1e+20, 1e+21], "seebeck_coefficient_microvolt_per_K": {"300 K": [477, 284, 121, 21], "600 K": [573, 376, 189, 44], "900 K": [622, 424, 230, 70]}, "seebeck_coefficient_with_scattering_by_density_of_states_microvolt_per_K": {"300 K": [410, 220, 76, 10], "600 K": [517, 322, 148, 22], "900 K": [576, 379, 192, 35]}, "seebeck_coefficient_by_axis_microvolt_per_K": {"a": {"300 K": [481, 288, 125, 18], "600 K": [577, 380, 191, 40], "900 K": [622, 425, 230, 62]}, "b": {"300 K": [476, 283, 119, 22], "600 K": [573, 376, 188, 46], "900 K": [623, 425, 232, 74]}, "c": {"300 K": [440, 245, 67, 38], "600 K": [513, 315, 126, 107], "900 K": [571, 374, 188, 168]}}, "conductivity_over_relaxation_time_1e18_per_ohm_m_s": {"300 K": [0.053, 0.53, 5.0, 38], "600 K": [0.049, 0.49, 4.7, 37], "900 K": [0.046, 0.46, 4.4, 36]}, "conductivity_over_relaxation_time_by_axis_1e18_per_ohm_m_s": {"a": {"300 K": [0.072, 0.71, 6.9, 53], "600 K": [0.068, 0.68, 6.7, 52], "900 K": [0.064, 0.64, 6.3, 50]}, "b": {"300 K": [0.083, 0.82, 7.7, 60], "600 K": [0.075, 0.75, 7.2, 59], "900 K": [0.07, 0.7, 6.9, 58]}, "c": {"300 K": [0.0048, 0.046, 0.31, 0.76], "600 K": [0.003, 0.029, 0.22, 0.95], "900 K": [0.0021, 0.021, 0.17, 1.2]}}, "fermi_level_below_the_valence_band_top_eV": {"300 K": [-0.08, -0.01, 0.08, 0.37], "600 K": [-0.21, -0.09, 0.05, 0.37], "900 K": [-0.37, -0.19, 0.01, 0.35]}, "conductivity_mass_in_electron_masses": {"300 K": [0.53, 0.53, 0.57, 0.75], "600 K": [0.58, 0.58, 0.6, 0.76], "900 K": [0.62, 0.62, 0.63, 0.78]}, "seebeck_mass_in_electron_masses": {"300 K": [0.88, 0.89, 0.98, 0.69], "600 K": [0.93, 0.93, 0.94, 0.74], "900 K": [0.9, 0.9, 0.89, 0.8]}, "highest_power_factor_over_relaxation_time_1e10_W_per_m_K2_s": {"300 K": 7.2, "600 K": 17, "900 K": 27}, "doping_at_that_power_factor_per_cm3": {"300 K": 1e+20, "600 K": 2e+20, "900 K": 2e+20}, "seebeck_coefficient_at_that_power_factor_microvolt_per_K": {"300 K": 123, "600 K": 154, "900 K": 164}, "gap_of_these_bands_eV": 3.2}, "ground_state": {"method": "r²SCAN", "program": "dft", "energy_above_hull_meV_per_atom": 44, "magnetic_order": "none"}, "notes_on_the_results": {"notes": ["The bands are r²SCAN's, corrected by a fit to HSE06's own levels at 84 k-points. Near the edges the fit misses a point that is left out of it by about 11 meV, on average.", "The bands have a gap of 3.20 eV, against a gap of 2.48 eV in r²SCAN with spin–orbit coupling.", "Within 0.3 eV of their top, the valence bands have maxima at Γ (one valley). Near the conduction band's bottom the fit misses one of HSE06's own levels by 33 meV.", "The values without an axis are for grains of all orientations side by side. It can conduct under 5% as well along c as it does at best, so the coefficient there is of little use.", "The remaining notes are on the crystal's structure and ground state.", "The crystal lies 44 meV per atom above another structure of this formula, one built by analogy with a form of Zr₂N₂S, in space group P6_3/mmc."]}, "run_times": {"this_property": ["r²SCAN+SOC single point with band energies, 3 runs (5 atoms, 144 k-points): from 8 s (bands at 95 k-points) to 12 s (bands at 163 k-points) on 16 vCPUs (AMD EPYC), summing to 29 s.", "r²SCAN+SOC single point with band energies, 3 runs (5 atoms, 144 k-points): from 9 s (bands at 33 k-points) to 20 s (bands at 17 k-points) on 4 vCPUs, summing to 42 s.", "Gaussian-process model of a hybrid's correction to the bands, 4 runs: 1 to 2 s each on 4 vCPUs (Intel Xeon), summing to 6 s.", "HSE06+SOC single point with band energies, 3 runs (5 atoms, 64 k-points, light settings): from 31 s (bands at 27 k-points) to 34 s (bands at 20 k-points) on 16 vCPUs (AMD EPYC), summing to 96 s.", "BoltzTraP2, band interpolation and Boltzmann transport (5 atoms, 5 bands, 367 irreducible k-points): 10 s on 4 vCPUs (Intel Xeon).", "BoltzTraP2, band interpolation and search for valleys (5 atoms, 5 bands, 367 irreducible k-points): 4 s on 4 vCPUs (Intel Xeon).", "Together these used 37 vCPU-minutes."]}}